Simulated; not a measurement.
{"formula": "ErVB4", "space_group": "Pbam", "property": "electric field gradients and quadrupole couplings", "method": {"name": "r²SCAN", "program": "our DFT code", "known_error": "In our tests on 74 crystals, 83 quadrupole couplings of various elements lay typically 10% from the measured ones, and within 25% four times in five, though small ones can be far off."}, "notes": ["The gradients are for atoms at rest. Vzz is the tensor's principal value of largest size. A coupling is the size of eQVzz/h, for the isotope's tabulated quadrupole moment Q (Stone, IAEA, INDC(NDS)-0833, 2021). A site's number counts its element's sites in the structure's order.", "In our tests on five metals of lanthanides with 4f in the core, each relaxed in both codes, our DFT code's and VASP's gradients at atoms other than the lanthanide and Pt differed by up to a quarter, and small ones and their asymmetries by more.", "Any hyperfine field from the 4f moments of Er is left out.", "The remaining notes are on the crystal's structure and ground state.", "Er is calculated as trivalent, with its 4f electrons held in the core, so their moment and levels are left out. Its PAW file is pslibrary's, regenerated with an added f projector that was set by agreement with VASP."], "caution": "Some of these results are doubtful; see the notes after them.", "values": {"sites": {"Er": {"Vzz_1e21_V_per_m2": null}, "V": {"Vzz_1e21_V_per_m2": 5.65, "asymmetry": 0.87, "isotope": "51V", "quadrupole_coupling_size_MHz": 7.11, "highest_NQR_line_MHz": 1.4}, "B1": {"Vzz_1e21_V_per_m2": -0.52, "asymmetry": 0.02, "Vzz_axis": "at 38° to its shortest bond (to B)", "isotope": "11B", "quadrupole_coupling_size_MHz": 0.506, "highest_NQR_line_MHz": 0.253}, "B2": {"Vzz_1e21_V_per_m2": -0.37, "asymmetry": 0.14, "Vzz_axis": "at 15° to its shortest bond (to B)", "isotope": "11B", "quadrupole_coupling_size_MHz": 0.361, "highest_NQR_line_MHz": 0.181}, "B3": {"Vzz_1e21_V_per_m2": -0.5, "asymmetry": 0.11, "Vzz_axis": "at 44° to its shortest bond (to B)", "isotope": "11B", "quadrupole_coupling_size_MHz": 0.493, "highest_NQR_line_MHz": 0.247}, "B4": {"Vzz_1e21_V_per_m2": 0.46, "asymmetry": 0.96, "Vzz_axis": "at 89° to its shortest bond (to B)", "isotope": "11B", "quadrupole_coupling_size_MHz": 0.455, "highest_NQR_line_MHz": 0.26}}}, "structure": {"cell": {"a": 5.973, "b": 11.557, "c": 3.407}, "sites": [["Er", "4g", 0.1242, 0.1515, 0], ["V", "4g", 0.1274, 0.417, 0], ["B", "4h", 0.023, 0.6925, 0.5], ["B", "4h", 0.1152, 0.5477, 0.5], ["B", "4h", 0.1353, 0.9677, 0.5], ["B", "4h", 0.2131, 0.8143, 0.5]], "relaxed_in": "r²SCAN", "starting_structure": "a measured one from the Crystallography Open Database"}, "ground_state": {"method": "r²SCAN", "program": "our DFT code", "energy_above_hull_meV_per_atom": 0, "magnetic_order_without_4f_moments": "none"}, "notes_on_the_results": {"notes": ["In 10²¹ V/m², Vzz comes out as −7.18 (asymmetry 0.67) at Er. That isn't given as a value, since the 4f electrons are frozen as a round shell, which leaves out their own gradient.", "By Löwdin's projections, B1's p orbital along the axis of Vzz holds 0.88 electrons, and the two across it 0.86 each on average; B3's p orbital along the axis of Vzz holds 0.88 electrons, and the two across it 0.86 each on average; B4's p orbital along the axis of Vzz holds 0.80 electrons, and the two across it 0.89 each on average. These counts move charge from anions to cations, so they compare only between sites with like neighbours, and to about 0.03 electron. In our tests an imbalance of under 0.2 electron followed the gradient poorly.", "At V, a coarser mesh of k-points may change the gradient by up to a quarter, or by 0.04 × 10²¹ V/m² where it is small.", "Where the asymmetry is near 1, Vzz's sign and axis say little."]}, "run_times": {"this_property": ["Our DFT code, r²SCAN single point with electric field gradients, 2 runs (24 atoms): 10 s (360 k-points) and 25 s (784 k-points) on 16 vCPUs (AMD EPYC).", "Our DFT code, r²SCAN single point (24 atoms, 360 k-points): 19 s on 16 vCPUs (AMD EPYC).", "Together these used 14 vCPU-minutes."]}}